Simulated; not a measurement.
{"formula": "C13H15F5OZn", "space_group": "P-1", "property": "relaxed structure and formation energy", "method": {"name": "r²SCAN+rVV10", "program": "dft", "known_error": "On molecular and organic crystals with hydrogen in our tests, none with a Hubbard U, it put 14 formation energies 0.1 eV per atom below their measured enthalpies, and made volumes 5% too small, on average. Its competing phases and elements may have used any of our builds. Put on one zero, their energies agreed within 0.13 meV per atom in nine of ten, but about one magnetic run in fifty ended in another state."}, "notes": ["The hull is built from a list of measured and predicted phases of these elements, in the same method. Most of those were relaxed by a learned potential and then loosely by DFT, which in a few left the potential's cell as it was.", "The formation energy leaves out zero-point energy, which matters with so much hydrogen.", "The cohesive energy is relative to free atoms, and not to free molecules.", "An organic compound can lie far above the hull and still keep, since its bonds change only over high barriers.", "The groups are judged by their atoms' distances, and leave out bonds to metals.", "A label such as H1 counts that element's sites, in the structure's order.", "The formation energy is relative to hcp Zn, H₂ molecules, graphite, O₂ molecules and F₂ molecules.", "Our list of phases has no other structure of this formula, so none was compared.", "In a crystal of molecules, the gap in r²SCAN+rVV10 was typically 35 to 45% narrower than by G₀W₀ in our tests."], "values": {"formation_energy_eV_per_atom": -0.432, "energy_above_hull_meV_per_atom": 272, "cohesive_energy_eV_per_atom": 4.55, "band_gap_eV": 4.55, "gap_is_direct": false, "least_direct_gap_eV": 4.58, "density_g_per_cm3": 1.74, "volume_Å3_per_atom": 9.5, "magnetic_order": "none", "covalent_groups_of_non_metals_per_formula_unit": {"C7H15O": 1, "C6F5": 1}, "dimensions_of_bonding": 0, "is_polar": false, "nearest_neighbours_Å": {"H–C": 1.09, "C–F": 1.33, "C–C": 1.38, "C–O": 1.43, "Zn–C": 1.92}, "neighbours": {"Zn": "1 C at 1.92 Å and 2 O at 1.92 Å [ZnCO₂, flat, with angles of 82 and 139°]", "H1, H2, H3, H4, H5, H6, H7, H8, H9, H10, H11, H12, H13, H14 and H15": "1 C at 1.09 to 1.10 Å", "C1 and C10": "1 H at 1.09 to 1.10 Å and 3 C at 1.52 to 1.54 Å", "C2, C4, C8, C9 and C11": "1 F at 1.33 to 1.35 Å and 2 C at 1.38 to 1.39 Å", "C3, C7, C12 and C13": "3 H at 1.09 to 1.10 Å and 1 C at 1.52 to 1.53 Å", "C5": "2 C at 1.38 Å (116° apart) and 1 Zn at 1.92 Å", "C6": "1 H at 1.10 Å, 1 O at 1.43 Å and 2 C at 1.53 and 1.54 Å", "O": "1 C at 1.43 Å and 2 Zn at 1.92 Å", "F1, F2, F3, F4 and F5": "1 C at 1.33 to 1.35 Å"}, "shortest_distances_of_other_pairs_Å": {"Zn–Zn": 2.9}, "lowest_mixture_of_other_formulas": [{"formula": "CH4", "space_group": "I-43m", "share_of_atoms": 0.357, "formation_energy_eV_per_atom": -0.258, "structure_is_from": "the Materials Project"}, {"formula": "C", "share_of_atoms": 0.3}, {"formula": "(H3O)(HF)3F", "space_group": "P-1", "share_of_atoms": 0.157, "formation_energy_eV_per_atom": -1.541, "structure_is_from": "the Materials Project"}, {"formula": "(H3O)(HF)F", "space_group": "P2_1/c", "share_of_atoms": 0.1, "formation_energy_eV_per_atom": -1.46, "structure_is_from": "the Materials Project"}, {"formula": "ZnF2", "space_group": "P4_2/mnm", "share_of_atoms": 0.086, "formation_energy_eV_per_atom": -2.619, "structure_is_from": "the Materials Project"}], "energy_above_that_mixture_meV_per_atom": 272}, "structure": {"cell": {"a": 7.581, "b": 9.269, "c": 10.746, "alpha": 112.14, "beta": 100.63, "gamma": 99.38}, "sites": [["Zn", "2i", 0.0629, 0.161, 0.1121], ["H", "2i", 0.028, 0.1833, 0.6856], ["H", "2i", 0.0978, 0.72, 0.0456], ["H", "2i", 0.0549, 0.4082, 0.9116], ["H", "2i", 0.1807, 0.6717, 0.1844], ["H", "2i", 0.1564, 0.0951, 0.3751], ["H", "2i", 0.1758, 0.0066, 0.7524], ["H", "2i", 0.2499, 0.0162, 0.2312], ["H", "2i", 0.2965, 0.9593, 0.3693], ["H", "2i", 0.2992, 0.3338, 0.9992], ["H", "2i", 0.2874, 0.3797, 0.7843], ["H", "2i", 0.4462, 0.1235, 0.0339], ["H", "2i", 0.3959, 0.2228, 0.7192], ["H", "2i", 0.3926, 0.7229, 0.9749], ["H", "2i", 0.4803, 0.5979, 0.133], ["H", "2i", 0.5157, 0.0883, 0.8789], ["C", "2i", -0.0163, 0.154, 0.7665], ["C", "2i", 0.0199, 0.4573, 0.3154], ["C", "2i", 0.0609, 0.6989, 0.1325], ["C", "2i", 0.0761, 0.6111, 0.4225], ["C", "2i", 0.1426, 0.3743, 0.2593], ["C", "2i", 0.1466, 0.1058, 0.8354], ["C", "2i", 0.1882, 0.9873, 0.3064], ["C", "2i", 0.2643, 0.6866, 0.4767], ["C", "2i", 0.3287, 0.4538, 0.3167], ["C", "2i", 0.3259, 0.2408, 0.9099], ["C", "2i", 0.3921, 0.6077, 0.4235], ["C", "2i", 0.3839, 0.3159, 0.8147], ["C", "2i", 0.4826, 0.1786, 0.9657], ["O", "2i", 0.0958, 0.0447, 0.9312], ["F", "2i", 0.0468, 0.3123, 0.5258], ["F", "2i", 0.1639, 0.6126, 0.7332], ["F", "2i", 0.3222, 0.8342, 0.5799], ["F", "2i", 0.427, 0.3201, 0.5233], ["F", "2i", 0.4578, 0.38, 0.2707]], "relaxed_in": "r²SCAN+rVV10", "before_relaxation": {"source": "a measured one from the Crystallography Open Database", "space_group": "P-1", "cell": {"a": 7.803, "b": 9.743, "c": 11.073, "alpha": 114.14, "beta": 95.44, "gamma": 104.64}, "sites": [["Zn", "2i", 0.0629, 0.1604, 0.1086], ["H", "2i", 0.0668, 0.1926, 0.704], ["H", "2i", 0.0734, 0.7218, 0.0563], ["H", "2i", 0.0896, 0.3933, 0.9182], ["H", "2i", 0.1121, 0.6661, 0.1707], ["H", "2i", 0.1386, 0.0679, 0.3733], ["H", "2i", 0.1654, 0.0121, 0.7556], ["H", "2i", 0.2284, 0.0032, 0.2459], ["H", "2i", 0.2424, 0.9417, 0.359], ["H", "2i", 0.3224, 0.3152, 0.987], ["H", "2i", 0.3497, 0.3617, 0.7994], ["H", "2i", 0.4101, 0.1113, 0.0113], ["H", "2i", 0.4179, 0.2121, 0.7283], ["H", "2i", 0.4191, 0.7636, 0.9968], ["H", "2i", 0.4542, 0.6345, 0.139], ["H", "2i", 0.4806, 0.069, 0.8735], ["C", "2i", 0.0125, 0.1603, 0.7704], ["C", "2i", 0.0225, 0.4527, 0.3087], ["C", "2i", 0.0241, 0.6957, 0.1253], ["C", "2i", 0.0786, 0.6048, 0.4154], ["C", "2i", 0.1416, 0.3734, 0.2574], ["C", "2i", 0.1484, 0.1045, 0.8318], ["C", "2i", 0.1652, 0.9753, 0.3091], ["C", "2i", 0.26, 0.6797, 0.473], ["C", "2i", 0.3218, 0.4548, 0.3194], ["C", "2i", 0.3361, 0.2271, 0.905], ["C", "2i", 0.3828, 0.6055, 0.4254], ["C", "2i", 0.42, 0.298, 0.8153], ["C", "2i", 0.4632, 0.1545, 0.9525], ["O", "2i", 0.0747, 0.0485, 0.9235], ["F", "2i", 0.0431, 0.3222, 0.5378], ["F", "2i", 0.1579, 0.6186, 0.746], ["F", "2i", 0.3169, 0.8273, 0.5765], ["F", "2i", 0.4384, 0.3205, 0.518], ["F", "2i", 0.4483, 0.3849, 0.2754]]}}, "measured": ["Measured at 200 K: a = 7.803 Å, b = 9.743 Å, c = 11.073 Å, α = 114.14°, β = 95.44° and γ = 104.64° (Inorganic Chemistry, 2005; COD 4309047). The relaxed volume is 8.2% smaller. In the measured cell, the relaxed fractional coordinates put the farthest atom 0.59 Å from its measured place."], "notes_on_the_results": {"notes": ["DFT reaches this structure both by itself and after a learned potential has taken the relaxation's first steps. No distortion of lower symmetry was looked for, except any that an order of spins or orbitals brings, so the crystal may be unstable against one.", "Its volume ends 8% smaller than in the measured structure from which it began. The calculation leaves out thermal and zero-point expansion.", "The strongest bonds, judged by their lengths, form separate Zn₂H₃₀C₂₆O₂F₁₀ groups, and the shortest contact between those is H–H at 2.34 Å. Between atoms other than H it is F–F at 2.87 Å.", "No moments survive from a start with parallel spins.", "The band gap is indirect, from the zone-boundary point k = (0.5, 0, −0.5) to the zone-boundary point k = (0, 0.5, 0). The least direct gap lies at a point near k = (0.1, 0.47, −0.01). Here k is in the reciprocal axes of the conventional cell."]}, "run_times": {"relaxation_and_ground_state": ["The learned potential PET-MAD, first guess at the structure, which DFT may not use (70 atoms): 40 s on 4 vCPUs (Intel Xeon).", "r²SCAN+rVV10 single point, 2 runs (70 atoms, 12 k-points, spin-polarised): 10 to 12 s each on 16 vCPUs (AMD EPYC).", "r²SCAN+rVV10 relaxation, 5 runs (70 atoms): from 9 s (18 k-points, 2 steps) to 39 s (12 k-points, 14 steps) on 16 vCPUs (AMD EPYC), summing to 1.9 min.", "r²SCAN+rVV10 single point with band energies, 2 runs (70 atoms, 18 k-points): 29 s (bands at 78 k-points) and 33 s (bands at 66 k-points) on 16 vCPUs (AMD EPYC).", "Together these used 55 vCPU-minutes."]}}